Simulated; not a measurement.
{"formula": "MoPdPt6", "space_group": "P4/mmm", "property": "Bader charges", "method": {"name": "r²SCAN, with Bader's analysis of the density", "program": "our DFT code", "known_error": "In our tests on over 100 crystals, our DFT code's and VASP's mean charges of an element differed by 0.01 e in the median, and by about 0.3 e at most, in perchlorates, where our DFT code's match a calculation with all the electrons."}, "notes": ["Sites are numbered by element in the order of the structure's list, and are given only where an element's atoms differ by 0.05 e or more.", "A Bader charge is not an oxidation state: in a salt it's usually smaller, and in an alloy it also counts how the atoms share the space.", "Our own script averages the atoms' charges, and gives any maximum of the density on a bond between two like atoms of a non-metal or metalloid to those atoms.", "Electrons between the atoms, as in an electride, count as an atom's unless the density has a maximum there.", "The values leave out spin–orbit coupling."], "values": {"mean_charges_e": {"Mo": 1.33, "Pd": 0.1, "Pt": -0.24}, "charges_of_unlike_sites_e": {"Pt1": -0.34, "Pt2": -0.11, "Pt3": -0.24}, "mean_basin_volumes_Å3": {"Mo": 11.9, "Pd": 14.0, "Pt": 15.9}}, "structure": {"cell": {"a": 3.932, "c": 7.851}, "sites": [["Mo", "1a", 0, 0, 0], ["Pd", "1b", 0, 0, 0.5], ["Pt", "1c", 0.5, 0.5, 0], ["Pt", "1d", 0.5, 0.5, 0.5], ["Pt", "4i", 0, 0.5, 0.2424]], "relaxed_in": "r²SCAN", "starting_structure": "a calculated one from the Alexandria database"}, "ground_state": {"method": "r²SCAN", "program": "our DFT code", "energy_above_hull_meV_per_atom": 0, "magnetic_order": "none"}, "run_times": {"this_property": ["Our DFT code, r²SCAN single point with Bader charges (8 atoms, 784 k-points): 24 s on 4 vCPUs (AMD EPYC)."]}}